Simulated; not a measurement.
{"formula": "CaBi2NpO8", "space_group": "Cmmm", "property": "orbital make-up of the electronic states", "method": {"name": "r²SCAN, with Löwdin's projections of the states", "program": "our DFT code", "known_error": "In our tests on 61 crystals, our DFT code and VASP agreed within 0.05 eV on a centre and 1 point on a share nine times in ten, but another choice of orbitals often changes a share by 10 to 60% of itself, and typically moves a centre by 0.1 eV, or by 0.3 for an early metal's d and 0.7 for a metal's p."}, "notes": ["Our DFT code projects the states on free atoms' orbitals, made orthogonal by Löwdin's method, and our own script averages over energy, so counts and shares are approximate.", "A shell's centre is the mean energy of the middle 80% of its filled states, over all its element's atoms, and its marks are the means around their 10% and 90% points. Its count includes its share of the bonds, so a formally empty shell has one too.", "What a shell has below the lowest energy that is counted, as in the 2s bands of N, O and F, is left out, so its count can be short.", "Energies are from the Fermi level, and states are counted down to −12 eV, or −17 for Bi 6s. A shell may have gaps between its marks, so its centre is a mean and needn't be a level. Weight in a distant band can pull a mark far out, and the centre too.", "In reality the 5f states of Np are much changed by spin–orbit coupling and by correlation, which are left out, so their figures are only a rough guide.", "Densities of states are of both spins, and are converged to about 5%, except beside narrow peaks and in dips. Those at the Fermi level are averaged over about 0.1 eV, so beside a steep edge they take in its tail.", "The rest of the states lies in shells that aren't named, such as most elements' outer s, or in no orbital, as between the atoms. Most metals' empty p shells aren't projected on, so their neighbours' counts and shares take in part of that weight.", "The empty d shell of Ca is projected on for the shares, and not for the counts.", "The d shells of Ca and Np are wide enough to take in part of the neighbours' states, so their weight in the filled states and at the Fermi level can be too high.", "These states are calculated without spin–orbit coupling, which would split Bi 6p.", "The remaining notes are on the crystal's structure and ground state.", "A partly filled 5f shell has several states in r²SCAN, and a calculation can end in one that is up to 0.1 eV per atom above the lowest, with another gap and another ranking of the magnetic orders.", "The ground state's moments on neptunium are the spins alone, without the orbital moments that spin–orbit coupling brings. The real moments on neptunium, and their order, may be quite different, or they may vanish.", "r²SCAN can give a metal moments that are too large, or that the real one lacks, and can choose the wrong order."], "caution": "The crystal's structure or ground state is in some doubt; see the notes after the results.", "structure": {"cell": {"a": 7.169, "b": 7.251, "c": 6.952}, "sites": [["Ca", "2a", 0, 0, 0], ["Bi", "4l", 0, 0.5, 0.2472], ["Np", "2d", 0, 0, 0.5], ["O", "4i", 0, 0.317, 0], ["O", "4j", 0, 0.3013, 0.5], ["O", "8o", 0.1867, 0, 0.2818]], "relaxed_in": "r²SCAN", "starting_structure": "a calculated one from the Alexandria database"}, "values": {"filled_shells": {"Bi 6s": {"electrons_per_atom": 1.5, "centre_eV": -9.03, "lower_mark_eV": -11.0, "upper_mark_eV": -1.1}, "Bi 6p": {"electrons_per_atom": 1.1, "centre_eV": -4.9, "lower_mark_eV": -5.8, "upper_mark_eV": -3.2}, "Np 6d": {"electrons_per_atom": 1.6, "centre_eV": -4.36, "lower_mark_eV": -5.9, "upper_mark_eV": -3.0}, "Np 5f": {"electrons_per_atom": 3.6, "centre_eV": -2.32, "lower_mark_eV": -4.3, "upper_mark_eV": -0.7}, "O 2p": {"electrons_per_atom": 4.8, "centre_eV": -3.28, "lower_mark_eV": -5.5, "upper_mark_eV": -1.9}}, "states_at_the_fermi_level_per_eV_per_atom": 0.15, "mean_states_per_eV_per_atom_in_ranges_from_the_fermi_level": {"−1.5 to 0 eV": 0.17, "−0.3 to 0 eV": 0.11, "0 to 0.3 eV": 0.2, "0 to 1.5 eV": 0.22}, "shares_at_the_fermi_level_percent": {"O 2p": 51, "Bi 6s": 21, "Np 5f": 20, "Np 6d": 1, "Bi 6p": 1, "the rest": 5}, "states_at_the_fermi_level_per_eV_per_atom_of_its_element": {"Ca 3d": 0.005, "Bi 6s": 0.19, "Bi 6p": 0.011, "Np 6d": 0.027, "Np 5f": 0.36, "O 2p": 0.12}}, "ground_state": {"method": "r²SCAN", "program": "our DFT code", "energy_above_hull_meV_per_atom": 70, "magnetic_order": "ferromagnetic", "kind_of_order_is_decided_in_this_method": false}, "notes_on_the_results": {"notes": ["Within 1.5 eV of the Fermi level the density of states, per eV and atom and averaged over about 0.1 eV, is highest (1.08) at the upper end of that range. Unaveraged, it is under 0.002, as in a gap or a very light band, from about −1.48 to −1.28 eV.", "The remaining notes are on the crystal's structure and ground state.", "The magnetic order is undecided, since the lowest states are too close to rank with confidence.", "r²SCAN puts the filled 5f levels of neptunium too high and the empty ones too low, which can close a gap, and then makes its magnetic order unreliable. Such salts are usually insulators, so the real crystal may well have a gap."]}, "run_times": {"this_property": ["Our DFT code, r²SCAN single point with density of states, 4 runs (12 atoms, 1,690-point k-mesh for the density of states, spin-polarised): from 70 s (245 k-points) to 2.2 min (968 k-points) on 16 vCPUs (Intel Xeon), summing to 6.7 min.", "Of these, the runs added for the analysis of the shells (methods run: r²SCAN) used 55 vCPU-minutes.", "Of these, the runs added for the analysis of the Fermi level (methods run: r²SCAN) used 52 vCPU-minutes.", "A calculation may also rest on runs that weren't added for it."]}}